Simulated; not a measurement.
{"formula": "Na3AcBi2Se6", "space_group": "C2/m", "property": "effective masses", "method": {"name": "r²SCAN+rVV10 without spin–orbit coupling or phonons, as the bare bands' conductivity masses, averaged over each edge's carriers at 300 K", "program": "The DFT code and BoltzTraP2 26.3.1", "known_error": "Without spin–orbit coupling, masses in compounds of Tl, Pb, Bi, Po or At can be far off, and in our tests on two lead chalcogenides were about four times the measured ones or more."}, "notes": ["A carrier's mass is the harmonic mean over directions.", "The distance to the next band is the least at one k-point, among the states within 0.1 eV of the edge.", "Spin–orbit coupling on its heavy atoms can change the masses markedly.", "Coordinates of k are in the reciprocal axes of the conventional cell.", "The remaining notes are on the crystal's structure and ground state.", "Without spin–orbit coupling, the gap in r²SCAN+rVV10 of a compound of Pb, Bi or Po can be far wider than the real one, as it is in PbTe and Bi₂Te₃.", "With spin–orbit coupling a gap in r²SCAN+rVV10 is usually too narrow, so it needn't be nearer the real one than the gap without."], "values": {"electron_mass_mₑ": 0.68, "electron_masses_by_direction_mₑ": {"along b": 0.43, "at 6° from a": 0.53, "at 6° from the normal to the ab plane": 4.0}, "electron_density_of_states_mass_mₑ": 1.2, "effective_density_of_conduction_states_at_300_K_per_cm3": 3.5e+19, "conduction_bottom_at": "zone-boundary point k = (0, 0, 0.5)", "distance_to_the_next_conduction_band_eV": 0.46, "hole_mass_mₑ": 0.9, "hole_masses_by_direction_mₑ": {"along b": 0.7, "at 7° from the normal to the bc plane": 0.76, "at 7° from c": 1.6}, "hole_density_of_states_mass_mₑ": 2.9, "effective_density_of_valence_states_at_300_K_per_cm3": 1.3e+20, "valence_top_at": "zone-boundary point k = (0, 1, 0)", "distance_to_the_next_valence_band_eV": 0.04}, "structure": {"cell": {"a": 7.407, "b": 12.842, "c": 7.388, "beta": 109.53}, "sites": [["Na", "2a", 0, 0, 0], ["Na", "4g", 0, 0.3323, 0], ["Bi", "4h", 0, 0.167, 0.5], ["Ac", "2d", 0, 0.5, 0.5], ["Se", "4i", 0.2354, 0, 0.7469], ["Se", "8j", 0.2454, 0.1738, 0.2562]], "relaxed_in": "r²SCAN+rVV10", "starting_structure": "a calculated one from the Alexandria database"}, "ground_state": {"method": "r²SCAN+rVV10", "program": "dft", "energy_above_hull_meV_per_atom": 1, "magnetic_order": "none"}, "run_times": {"this_property": ["r²SCAN+rVV10 single point with band energies, 6 runs (12 atoms, 3×3×3 k-mesh): from 21 s (bands at 68 k-points) to 68 s (bands at 320 k-points) on 16 vCPUs (Intel Xeon), summing to 5.0 min.", "r²SCAN+rVV10 single point with band energies (12 atoms, 3×3×3 k-mesh, bands at 1 k-point): 50 s on 4 vCPUs (Intel Xeon).", "BoltzTraP2, band interpolation and Boltzmann transport (12 atoms, 5 bands, 641 irreducible k-points): 34 s on 4 vCPUs (AMD EPYC).", "Together these used 86 vCPU-minutes."]}}